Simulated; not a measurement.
{"formula": "BaZn11Al", "space_group": "C2/m", "property": "Bader charges", "method": {"name": "r²SCAN, with Bader's analysis of the density", "program": "our DFT code", "known_error": "In our tests on over 100 crystals, our DFT code's and VASP's mean charges of an element differed by 0.01 e in the median, and by about 0.3 e at most, in perchlorates, where our DFT code's match a calculation with all the electrons."}, "notes": ["Sites are numbered by element in the order of the structure's list, and are given only where an element's atoms differ by 0.05 e or more.", "A Bader charge is not an oxidation state: in a salt it's usually smaller, and in an alloy it also counts how the atoms share the space.", "Our own script averages the atoms' charges, and gives any maximum of the density on a bond between two like atoms of a non-metal or metalloid to those atoms.", "Electrons between the atoms, as in an electride, count as an atom's unless the density has a maximum there."], "structure": {"cell": {"a": 5.198, "b": 12.927, "c": 6.976, "beta": 111.87}, "sites": [["Ba", "2a", 0, 0, 0], ["Zn", "2c", 0, 0, 0.5], ["Zn", "4e", 0.25, 0.25, 0], ["Zn", "8j", 0.1209, 0.378, 0.2384], ["Zn", "8j", 0.1801, 0.1793, 0.3592], ["Al", "2d", 0, 0.5, 0.5]], "relaxed_in": "r²SCAN", "starting_structure": "a calculated one from the Alexandria database"}, "values": {"mean_charges_e": {"Ba": 1.08, "Zn": -0.17, "Al": 0.76}, "charges_of_unlike_sites_e": {"Zn1": -0.39, "Zn2": -0.11, "Zn3": -0.24, "Zn4": -0.06}, "mean_basin_volumes_Å3": {"Ba": 24.3, "Zn": 16.4, "Al": 12.9}}, "ground_state": {"method": "r²SCAN", "program": "our DFT code", "energy_above_hull_meV_per_atom": 103, "magnetic_order": "none"}, "run_times": {"this_property": ["Our DFT code, r²SCAN single point with Bader charges (13 atoms, 384 k-points): 17 s on 16 vCPUs (AMD EPYC)."]}}